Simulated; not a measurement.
{"material": "amorphous SiO₂/largely crystalline HfO₂ with an oxide layer of 75% Pm and 25% Lu", "family": "dipole layers between amorphous silica and largely crystalline hafnia", "design": {"dopant": "Pm", "codopant": "Lu", "share": 25}, "added_cations_1e14_per_cm2": {"Lu": 1.81, "Pm": 5.44}, "method": "Learned potentials made this structure. NEP89 quenched the two films, and PET-MAD relaxed them, and then, with every mass set to 25 u, melted the middle of the stack at 5000 K, held it at 3200 K for 4.5 ps, cooled it to 1400 K in 9 ps and then to 100 K, and relaxed it. r²SCAN in our DFT code at 500 eV (PAW, Γ point, dipole correction) then relaxed it for up to 12 steps, towards 0.12 eV/Å. Atoms tagged 0 stayed where the potentials put them, and those tagged 2 moved as one body. The undoped stacks' and crystalline oxides' values were calculated beforehand in our DFT code, with the same PAW files. A threshold shift is the vacuum step of a blank, which is the same stack with a layer of HfO₂, less this stack's. The learned potential is poor for open 4f shells, so it melted La in place of Pm, and only the DFT relaxation tells the two apart. There Pm is trivalent, with its 4f electrons held in the core, so their levels are left out of the gap.", "check_against_measurements": "This method missed its check: for six elements, differences between mean shifts were 0.32 V off, where 0.25 was allowed and predicting no change gives 0.44. That supports a large change's direction, and not its size. The other quantities are unchecked. No measured shift was compared for Lu. No measured shift was compared for Pm.", "limits": "There is no silicon channel, gate metal or fixed charge, and the layer was put at the interface by hand. The potentials have no explicit long-range electrostatics. PET-MAD's energies favour large dipoles more than r²SCAN's do, so it probably exaggerates differences between layers. The slab's free faces can set its gap. The melt's height is fixed by an assumed volume for each oxide, which the added thickness mostly repeats.", "note": "This is one small glass. Its step scatters from glass to glass by 0.6 to 1.2 V, depending on the layer, so only the mean of many is a prediction. A state's shares are as our DFT code divides it among the atoms, and another division would give other shares.", "caution": "Some of these results are doubtful; see the notes after them.", "zero_of_the_shifts": "The blank only adds HfO₂ to HfO₂, which should shift nothing, yet its vacuum step lies 0.26 ± 0.05 V from that of the stack with no layer, for an unknown cause. So the zero of these shifts is unsure by about that much, and those from the blank were mostly more negative than the measured ones.", "threshold_shift_of_all_cells_V": {"mean": -0.465, "standard_error": 0.071, "cells": 128, "mean_from_the_stack_with_no_layer": -0.201}, "r2SCAN": {"vacuum_step_hafnia_less_silica_eV": -1.429, "slab_gap_eV": 4.24, "highest_filled_state_shares": {"O": 0.95, "Si": 0.0, "Hf": 0.04, "Lu": 0.0, "Pm": 0.0}, "lowest_empty_state_shares": {"O": 0.57, "Si": 0.02, "Hf": 0.14, "Lu": 0.03, "Pm": 0.25}, "threshold_shift_V": -0.515, "largest_force_left_eV_per_angstrom": 0.109, "dopants": {"Lu": {"effective_coordination_number": 4.36, "oxygen_bond_angstrom": 2.12, "share_of_its_oxygens_on_Si": 0.56, "share_of_its_oxygens_on_Hf": 0.33}, "Pm": {"effective_coordination_number": 5.22, "oxygen_bond_angstrom": 2.366, "share_of_its_oxygens_on_Si": 0.36, "share_of_its_oxygens_on_Hf": 0.55}}, "Si_O_Si_bridges": 44, "oxygens_on_one_Si": 8, "O_O_bonds": 0}, "structure_from_the_learned_potentials": {"cell_angstrom": [10.5, 10.5, 29.0], "elements": "O O O O O Si Si O Si Si Si Si O O O O O O Si O O O Si O Si Si O Si Si O O O O O O Si O O O O Si O O O O Si Si Si O O O Si Si Si O O O O O O O Si O O O Si O O Si Si O O Hf Hf O Hf Hf O Hf O O O O O Hf O O O O Hf O O Hf Hf Hf Hf Hf O Hf O O Hf Hf O O O O O O O O Hf O O Hf O Hf O O O O O Hf O O Hf O O O O O Hf O O O O Hf O Hf O O O Hf O O Lu Pm Lu O Pm O Pm O Pm O O Pm O O O Pm O O O", "tags": "11100010101011010011110001001100010111001110101101010011110111000111000021212112221112111112212111112221211122222222222121111112212221112112122211111111111111111111", "positions_angstrom": [[7.789, 0.336, 10.166], [1.333, 7.672, 9.657], [0.559, 8.453, 12.072], [3.056, 2.138, 5.13], [9.836, 2.84, 7.423], [6.588, 8.017, 8.38], [1.142, 7.98, 13.472], [6.633, 6.939, 7.176], [2.8, 8.204, 9.201], [5.746, 5.693, 6.688], [9.394, 2.812, 13.02], [9.728, 3.36, 5.869], [9.903, 9.399, 9.941], [4.856, 0.996, 14.419], [7.892, 8.933, 8.225], [2.486, 2.715, 11.074], [4.562, 0.267, 6.298], [6.863, 2.815, 7.363], [9.651, 5.958, 12.59], [0.223, 2.454, 12.169], [8.172, 2.143, 12.164], [6.565, 7.351, 9.807], [1.737, 2.535, 5.964], [1.404, 1.349, 7.04], [3.181, 6.99, 6.543], [0.822, 6.134, 9.897], [0.522, 5.616, 8.372], [4.098, 9.515, 7.164], [0.03, 9.759, 11.369], [2.759, 7.757, 13.207], [2.936, 9.624, 8.316], [5.341, 8.984, 8.053], [10.031, 4.957, 5.994], [1.299, 0.269, 11.311], [1.696, 6.51, 6.142], [1.14, 1.857, 10.993], [4.275, 9.824, 12.566], [3.626, 8.268, 10.597], [3.284, 7.019, 8.178], [5.412, 4.876, 8.049], [5.202, 0.632, 12.906], [0.471, 1.877, 9.526], [9.416, 4.429, 13.101], [1.871, 3.975, 6.732], [4.362, 4.439, 11.253], [6.883, 3.196, 5.768], [2.788, 4.246, 11.616], [5.546, 3.312, 11.149], [3.531, 8.483, 6.041], [2.624, 4.479, 13.188], [0.426, 2.668, 5.008], [3.99, 8.259, 12.169], [5.512, 3.273, 8.163], [0.095, 1.511, 7.996], [10.07, 6.055, 10.983], [8.214, 6.662, 12.844], [1.971, 5.264, 10.637], [6.803, 4.204, 11.513], [6.562, 4.777, 5.639], [6.767, 0.049, 12.748], [9.305, 10.328, 12.284], [8.707, 10.02, 9.047], [9.449, 0.382, 7.898], [4.343, 6.039, 5.963], [8.344, 2.953, 5.161], [7.969, 0.597, 11.764], [5.572, 2.723, 9.647], [5.116, 7.198, 12.578], [0.892, 5.282, 6.834], [4.426, 1.811, 5.921], [4.299, 2.592, 7.344], [5.72, 2.302, 5.073], [7.415, 1.815, 23.562], [0.502, 2.972, 19.888], [2.162, 0.672, 23.981], [0.334, 8.077, 19.867], [3.914, 1.822, 23.561], [5.639, 6.91, 19.839], [9.175, 0.31, 18.702], [2.159, 5.925, 23.989], [0.411, 3.075, 21.983], [9.162, 8.365, 23.931], [9.07, 6.94, 20.088], [9.54, 0.242, 16.62], [3.949, 2.818, 19.937], [5.666, 0.672, 23.985], [2.168, 1.663, 20.169], [7.42, 6.632, 17.971], [3.714, 9.239, 18.225], [7.421, 2.837, 19.878], [9.195, 1.776, 20.114], [0.409, 5.601, 22.174], [3.91, 7.075, 23.559], [2.188, 0.27, 18.708], [9.162, 9.733, 22.452], [5.649, 5.346, 18.385], [7.328, 8.04, 19.804], [5.699, 4.26, 20.31], [9.045, 5.469, 18.689], [9.202, 9.492, 20.307], [9.16, 5.923, 23.992], [0.411, 1.818, 23.562], [5.663, 9.736, 22.456], [5.746, 1.688, 20.161], [5.662, 5.928, 23.988], [2.328, 0.894, 16.522], [0.466, 1.528, 18.376], [2.193, 4.172, 20.22], [7.414, 0.35, 22.164], [5.661, 3.114, 23.936], [9.163, 3.11, 23.944], [2.161, 9.739, 22.453], [2.158, 8.366, 23.925], [0.411, 8.327, 21.972], [7.412, 7.072, 23.561], [0.411, 0.354, 22.166], [9.161, 4.482, 22.47], [7.421, 3.073, 21.983], [5.658, 8.368, 23.931], [5.633, 9.391, 20.264], [3.912, 8.327, 21.973], [0.204, 4.232, 18.158], [1.875, 5.739, 17.826], [1.946, 6.898, 19.675], [10.459, 6.827, 17.92], [5.782, 0.213, 18.697], [2.143, 9.4, 20.312], [7.416, 8.322, 21.975], [3.911, 5.6, 22.176], [3.976, 1.293, 18.481], [3.915, 0.353, 22.169], [5.662, 4.488, 22.466], [2.164, 3.113, 23.936], [7.498, 9.424, 18.364], [9.207, 4.276, 20.34], [0.474, 9.426, 18.334], [0.41, 7.074, 23.558], [5.584, 0.206, 16.67], [3.793, 7.888, 19.73], [9.16, 0.667, 23.982], [7.493, 4.148, 18.326], [7.414, 5.599, 22.175], [2.159, 4.486, 22.465], [3.914, 3.075, 21.979], [7.456, 1.422, 18.281], [6.613, 6.256, 11.484], [0.525, 2.364, 16.221], [10.416, 8.529, 16.411], [5.125, 7.778, 15.319], [4.267, 2.491, 16.358], [5.188, 1.969, 12.013], [3.506, 5.808, 14.892], [2.014, 7.021, 16.291], [7.035, 6.712, 15.327], [3.84, 6.355, 18.203], [8.466, 8.456, 15.557], [7.636, 0.093, 15.466], [0.308, 6.569, 13.633], [9.379, 2.205, 14.515], [4.395, 3.744, 18.228], [3.705, 9.43, 15.747], [1.053, 9.016, 14.683], [2.361, 4.19, 16.406], [5.496, 5.024, 16.152]]}, "structure_after_r2SCAN": {"cell_angstrom": [10.5, 10.5, 29.0], "elements": "O O O O O Si Si O Si Si Si Si O O O O O O Si O O O Si O Si Si O Si Si O O O O O O Si O O O O Si O O O O Si Si Si O O O Si Si Si O O O O O O O Si O O O Si O O Si Si O O Hf Hf O Hf Hf O Hf O O O O O Hf O O O O Hf O O Hf Hf Hf Hf Hf O Hf O O Hf Hf O O O O O O O O Hf O O Hf O Hf O O O O O Hf O O Hf O O O O O Hf O O O O Hf O Hf O O O Hf O O Lu Pm Lu O Pm O Pm O Pm O O Pm O O O Pm O O O", "tags": "11100010101011010011110001001100010111001110101101010011110111000111000021212112221112111112212111112221211122222222222121111112212221112112122211111111111111111111", "positions_angstrom": [[7.785, 0.297, 10.175], [1.327, 7.707, 9.618], [0.65, 8.454, 12.029], [3.056, 2.138, 5.13], [9.836, 2.84, 7.423], [6.588, 8.017, 8.38], [1.346, 7.961, 13.374], [6.633, 6.939, 7.176], [2.803, 8.204, 9.177], [5.746, 5.693, 6.688], [9.512, 2.851, 12.934], [9.728, 3.36, 5.869], [9.915, 9.398, 9.941], [4.552, 0.934, 14.184], [7.892, 8.933, 8.225], [2.528, 2.74, 10.925], [4.562, 0.267, 6.298], [6.863, 2.815, 7.363], [9.776, 6.006, 12.571], [0.407, 2.438, 12.23], [8.374, 2.212, 11.958], [6.578, 7.353, 9.805], [1.737, 2.535, 5.964], [1.404, 1.349, 7.04], [3.181, 6.99, 6.543], [0.833, 6.171, 9.871], [0.522, 5.616, 8.372], [4.098, 9.515, 7.164], [0.09, 9.761, 11.348], [2.933, 7.693, 13.065], [2.936, 9.624, 8.316], [5.341, 8.984, 8.053], [10.031, 4.957, 5.994], [1.367, 0.262, 11.256], [1.696, 6.51, 6.142], [1.205, 1.854, 10.957], [4.566, 9.686, 12.348], [3.693, 8.169, 10.514], [3.284, 7.019, 8.178], [5.412, 4.876, 8.049], [5.219, 0.609, 12.787], [0.424, 1.873, 9.541], [9.564, 4.461, 12.999], [1.871, 3.975, 6.732], [4.392, 4.43, 10.934], [6.883, 3.196, 5.768], [2.874, 4.259, 11.478], [5.55, 3.29, 11.093], [3.531, 8.483, 6.041], [2.875, 4.487, 13.052], [0.426, 2.668, 5.008], [4.168, 8.144, 12.038], [5.512, 3.273, 8.163], [0.095, 1.511, 7.996], [10.064, 6.12, 10.941], [8.334, 6.687, 12.88], [1.964, 5.309, 10.627], [6.753, 4.133, 11.693], [6.562, 4.777, 5.639], [6.875, 0.268, 12.827], [9.37, 10.344, 12.274], [8.718, 10.01, 9.045], [9.449, 0.382, 7.898], [4.343, 6.039, 5.963], [8.344, 2.953, 5.161], [8.063, 0.654, 11.734], [5.744, 2.687, 9.613], [5.233, 7.018, 12.449], [0.892, 5.282, 6.834], [4.426, 1.811, 5.921], [4.299, 2.592, 7.344], [5.72, 2.302, 5.073], [7.693, 1.853, 23.17], [0.771, 3.046, 19.519], [2.44, 0.71, 23.59], [0.602, 8.104, 19.499], [4.192, 1.86, 23.17], [5.936, 6.96, 19.402], [9.44, 0.382, 18.389], [2.437, 5.963, 23.598], [0.69, 3.113, 21.591], [9.44, 8.403, 23.539], [9.331, 6.984, 19.686], [9.864, 0.337, 16.326], [4.238, 2.869, 19.542], [5.945, 0.709, 23.593], [2.433, 1.722, 19.823], [7.718, 6.713, 17.527], [3.929, 9.247, 17.822], [7.673, 2.9, 19.49], [9.433, 1.838, 19.776], [0.688, 5.638, 21.783], [4.188, 7.113, 23.168], [2.425, 0.321, 18.382], [9.441, 9.771, 22.061], [5.926, 5.374, 17.946], [7.595, 8.099, 19.408], [5.969, 4.296, 19.938], [9.318, 5.526, 18.278], [9.458, 9.528, 19.939], [9.438, 5.961, 23.6], [0.689, 1.856, 23.171], [5.941, 9.774, 22.065], [6.029, 1.721, 19.773], [5.94, 5.965, 23.597], [2.497, 0.95, 16.243], [0.712, 1.589, 18.074], [2.473, 4.23, 19.785], [7.692, 0.388, 21.772], [5.939, 3.152, 23.545], [9.441, 3.148, 23.553], [2.439, 9.777, 22.061], [2.437, 8.404, 23.533], [0.689, 8.364, 21.58], [7.691, 7.11, 23.17], [0.689, 0.391, 21.775], [9.44, 4.52, 22.078], [7.699, 3.111, 21.592], [5.936, 8.406, 23.539], [5.896, 9.434, 19.853], [4.191, 8.365, 21.581], [0.436, 4.247, 17.73], [2.142, 5.754, 17.439], [2.2, 6.943, 19.288], [10.733, 6.88, 17.507], [6.051, 0.283, 18.301], [2.428, 9.43, 19.942], [7.695, 8.36, 21.583], [4.189, 5.638, 21.784], [4.216, 1.304, 18.142], [4.193, 0.391, 21.777], [5.94, 4.526, 22.075], [2.442, 3.151, 23.545], [7.778, 9.497, 17.97], [9.5, 4.343, 19.943], [0.725, 9.486, 18.011], [0.688, 7.112, 23.167], [5.81, 0.322, 16.277], [4.064, 7.906, 19.337], [9.439, 0.704, 23.591], [7.776, 4.214, 17.949], [7.692, 5.637, 21.784], [2.437, 4.524, 22.074], [4.192, 3.113, 21.588], [7.737, 1.483, 17.867], [6.818, 6.176, 11.424], [0.728, 2.407, 15.979], [10.524, 8.676, 16.113], [5.267, 7.879, 15.022], [4.305, 2.407, 16.045], [5.134, 1.935, 11.894], [3.876, 5.854, 14.631], [2.395, 6.982, 15.909], [7.216, 6.958, 15.126], [4.089, 6.32, 17.89], [8.631, 8.701, 15.213], [7.907, 0.304, 15.293], [0.457, 6.589, 13.587], [9.386, 2.268, 14.433], [4.809, 3.7, 17.813], [3.825, 9.448, 15.48], [1.351, 9.071, 14.525], [2.637, 4.137, 16.114], [5.801, 5.205, 15.816]]}, "notes_on_the_results": {"known_limit": "Where our DFT code holds a lanthanide's 4f shell in the core, it uses pslibrary's PAW files with an added f projector. That projector was set by agreement with VASP, so a repeat in VASP isn't wholly independent. "}, "run_times": ["melt and quench of 2 cells with the learned potential PET-MAD, 64 runs (164 atoms): 3,929 to 6,379 s each on 4 vCPUs (AMD EPYC).", "r²SCAN relaxation in our DFT code, 128 runs (164 atoms): 197 to 1,053 s each on 16 vCPUs (AMD EPYC, Intel Xeon).", "HSE06 single point in our DFT code, 4 runs (164 atoms): 778 to 956 s each on 16 vCPUs (AMD EPYC, Intel Xeon)."]}